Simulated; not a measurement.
{"material": "amorphous SiO₂/largely crystalline HfO₂ with an oxide layer of 75% Sc and 25% Y", "family": "dipole layers between amorphous silica and largely crystalline hafnia", "design": {"dopant": "Y", "codopant": "Sc", "share": 75}, "added_cations_1e14_per_cm2": {"Sc": 5.44, "Y": 1.81}, "method": "Learned potentials made this structure. NEP89 quenched the two films, and PET-MAD relaxed them, and then, with every mass set to 25 u, melted the middle of the stack at 5000 K, held it at 3200 K for 4.5 ps, cooled it to 1400 K in 9 ps and then to 100 K, and relaxed it. r²SCAN at 500 eV (PAW, Γ point, dipole correction) then relaxed it for up to 12 steps, towards 0.12 eV/Å. Atoms tagged 0 stayed where the potentials put them, and those tagged 2 moved as one body. The undoped stacks' and crystalline oxides' values were calculated beforehand in the DFT code, with the same PAW files. A threshold shift is the vacuum step of a blank, which is the same stack with a layer of HfO₂, less this stack's.", "check_against_measurements": "This method missed its check: for six elements, differences between mean shifts were 0.32 V off, where 0.25 was allowed and predicting no change gives 0.44. That supports a large change's direction, and not its size. The other quantities are unchecked. Measured with Sc alone, in other stacks: −0.05 V for a whole film of its oxide, with fixed charge taken out (Adachi et al., ECS Transactions 11(4), 157, 2007). Measured with Y alone, in other stacks: −0.14 V for 0.1 nm of its oxide, and −0.22 V for 0.7 nm (Zheng et al., IEEE Transactions on Electron Devices, 2022).", "limits": "There is no silicon channel, gate metal or fixed charge, and the layer was put at the interface by hand. The potentials have no explicit long-range electrostatics. PET-MAD's energies favour large dipoles more than r²SCAN's do, so it probably exaggerates differences between layers. The slab's free faces can set its gap. The melt's height is fixed by an assumed volume for each oxide, which the added thickness mostly repeats.", "note": "This is one small glass. Its step scatters from glass to glass by 0.6 to 1.2 V, depending on the layer, so only the mean of many is a prediction. A state's shares are as the DFT code divides it among the atoms, and another division would give other shares.", "zero_of_the_shifts": "The blank only adds HfO₂ to HfO₂, which should shift nothing, yet its vacuum step lies 0.26 ± 0.05 V from that of the stack with no layer, for an unknown cause. So the zero of these shifts is unsure by about that much, and those from the blank were mostly more negative than the measured ones. This layer's mean shift is negative from the blank and positive from the stack with no layer, so the calculation doesn't show which way it moves a threshold.", "threshold_shift_of_all_cells_V": {"mean": -0.136, "standard_error": 0.066, "cells": 128, "mean_from_the_stack_with_no_layer": 0.129}, "r2SCAN": {"vacuum_step_hafnia_less_silica_eV": -0.644, "slab_gap_eV": 3.97, "highest_filled_state_shares": {"O": 0.96, "Si": 0.0, "Hf": 0.04, "Sc": 0.0, "Y": 0.0}, "lowest_empty_state_shares": {"O": 0.29, "Si": 0.0, "Hf": 0.27, "Sc": 0.42, "Y": 0.01}, "threshold_shift_V": -0.752, "largest_force_left_eV_per_angstrom": 0.094, "dopants": {"Sc": {"effective_coordination_number": 4.9, "oxygen_bond_angstrom": 2.095, "share_of_its_oxygens_on_Si": 0.48, "share_of_its_oxygens_on_Hf": 0.68}, "Y": {"effective_coordination_number": 6.51, "oxygen_bond_angstrom": 2.338, "share_of_its_oxygens_on_Si": 0.27, "share_of_its_oxygens_on_Hf": 0.8}}, "Si_O_Si_bridges": 40, "oxygens_on_one_Si": 16, "O_O_bonds": 0}, "structure_from_the_learned_potentials": {"cell_angstrom": [10.5, 10.5, 29.0], "elements": "O O Si O Si O O O O O Si Si O O O O O O O Si O O Si O O O O O Si O O O O Si O Si O Si O O Si O O O Si O O O Si O Si Si Si Si Si O O O O O O O O O Si Si Si Si O Si O Si O O O Hf O O O O O O O Hf Hf O O O O O Hf Hf O O O O O O Hf Hf O O Hf O Hf O O Hf Hf O Hf Hf O O Hf O Hf O O Hf O O O O O O Hf O Hf O O Hf O O O Hf O Hf Hf O O Hf Hf O Sc O Sc O Sc O Sc O O Y Sc O O Sc O O O O Y O", "tags": "11101100100001111100010011001010101110101001101101000000001100000111111121221212111222211121221111211111122112211222122221212222112211121122211211111111111111111111", "positions_angstrom": [[3.42, 6.276, 11.88], [10.397, 3.97, 9.675], [2.116, 0.6, 9.605], [2.556, 7.418, 8.822], [3.083, 6.109, 16.31], [2.521, 0.743, 12.484], [2.048, 0.667, 7.994], [3.734, 3.728, 6.061], [1.622, 9.582, 9.935], [0.396, 8.59, 7.777], [4.088, 7.032, 8.471], [5.14, 9.681, 6.942], [4.251, 5.845, 7.384], [5.056, 10.399, 12.188], [9.74, 8.019, 12.646], [3.964, 5.904, 17.664], [0.125, 7.422, 10.119], [2.597, 3.94, 12.339], [7.866, 5.01, 7.672], [4.957, 4.532, 6.745], [5.914, 10.472, 8.144], [8.321, 10.425, 9.266], [1.022, 4.642, 8.635], [4.654, 8.32, 7.681], [6.673, 1.402, 10.622], [6.372, 8.918, 10.296], [7.579, 8.41, 7.973], [7.849, 2.363, 8.411], [0.016, 2.717, 10.767], [9.134, 9.117, 5.9], [0.117, 2.974, 12.372], [1.551, 3.405, 7.723], [7.25, 4.238, 10.035], [1.189, 8.236, 9.125], [8.409, 0.258, 16.264], [10.063, 6.851, 11.573], [5.485, 7.833, 12.404], [7.139, 3.821, 8.491], [0.791, 5.884, 12.062], [9.204, 5.132, 5.529], [2.176, 5.224, 11.491], [6.347, 9.361, 5.867], [3.873, 10.435, 6.269], [2.11, 5.068, 9.828], [6.138, 9.24, 11.845], [7.524, 7.031, 5.786], [5.95, 5.403, 11.854], [1.151, 1.734, 10.201], [2.306, 0.413, 6.411], [3.616, 0.923, 10.185], [7.704, 5.474, 6.123], [7.001, 9.549, 8.967], [0.225, 5.644, 5.916], [2.143, 3.384, 6.181], [7.676, 8.526, 6.347], [5.615, 3.677, 7.962], [6.231, 4.824, 5.717], [2.024, 1.841, 5.678], [4.93, 6.749, 9.824], [9.127, 1.905, 10.723], [0.423, 7.21, 5.46], [0.58, 5.734, 7.51], [1.295, 9.807, 5.745], [1.266, 4.502, 5.352], [0.193, 8.676, 6.185], [4.932, 6.578, 11.428], [7.442, 4.8, 11.516], [7.994, 1.432, 9.71], [8.688, 5.867, 11.55], [7.776, 1.37, 15.277], [4.855, 2.302, 12.384], [3.911, 1.052, 11.795], [9.149, 6.944, 21.813], [7.389, 0.495, 19.962], [7.399, 9.697, 23.587], [5.652, 8.408, 23.207], [8.918, 6.993, 17.754], [2.154, 4.424, 21.624], [6.922, 4.952, 17.959], [3.903, 2.014, 23.646], [1.581, 6.222, 17.067], [8.62, 2.905, 19.182], [10.041, 4.607, 17.388], [9.155, 3.165, 23.212], [0.401, 0.58, 22.113], [5.657, 4.416, 21.627], [0.405, 2.014, 23.64], [1.255, 7.763, 19.339], [8.761, 5.328, 15.039], [8.012, 2.92, 15.696], [9.15, 8.409, 23.206], [5.676, 10.1, 19.284], [3.896, 9.698, 23.581], [7.4, 7.256, 23.634], [3.923, 5.963, 20.02], [9.376, 9.691, 18.298], [2.927, 2.106, 17.248], [7.52, 6.193, 19.988], [7.401, 5.825, 22.107], [2.045, 1.711, 18.95], [3.671, 0.556, 19.869], [7.436, 9.9, 12.541], [0.228, 10.296, 16.683], [0.064, 5.731, 19.925], [9.211, 1.089, 19.264], [3.898, 7.258, 23.633], [3.901, 4.454, 23.579], [2.121, 5.727, 19.171], [8.838, 4.802, 19.028], [0.397, 9.7, 23.578], [3.899, 5.827, 22.107], [7.91, 8.616, 16.887], [8.556, 1.348, 13.817], [7.405, 2.012, 23.648], [3.902, 0.58, 22.119], [0.403, 4.455, 23.575], [6.964, 4.688, 15.995], [5.655, 9.667, 21.629], [2.152, 6.947, 21.809], [5.655, 3.162, 23.214], [2.154, 1.694, 21.825], [6.903, 8.53, 18.802], [5.651, 6.941, 21.817], [3.652, 7.294, 15.391], [2.148, 9.67, 21.623], [9.153, 4.419, 21.624], [2.154, 3.166, 23.209], [5.654, 1.691, 21.832], [2.556, 9.171, 19.536], [7.372, 8.574, 14.913], [9.152, 1.695, 21.828], [7.403, 0.577, 22.12], [1.844, 3.738, 18.855], [9.842, 8.494, 15.866], [6.291, 7.178, 16.78], [2.15, 8.41, 23.203], [5.46, 0.398, 17.513], [5.736, 6.618, 18.754], [0.4, 5.829, 22.102], [7.406, 4.453, 23.582], [9.145, 9.67, 21.627], [4.563, 1.675, 16.15], [6.778, 1.505, 12.578], [0.402, 7.259, 23.629], [5.584, 7.444, 14.878], [5.799, 5.545, 14.569], [1.46, 1.771, 13.755], [6.232, 1.124, 14.765], [9.335, 3.552, 14.0], [1.906, 10.134, 17.907], [10.069, 6.306, 16.288], [0.226, 1.637, 17.696], [5.373, 3.406, 15.948], [9.404, 7.89, 19.717], [1.278, 3.608, 16.709], [0.494, 0.226, 14.79], [4.353, 8.461, 19.14], [9.068, 9.316, 13.927], [0.531, 0.707, 20.052], [7.597, 3.559, 12.595], [2.785, 4.718, 15.512], [0.456, 3.125, 15.012], [4.153, 4.005, 13.872], [3.303, 2.061, 14.654]]}, "structure_after_r2SCAN": {"cell_angstrom": [10.5, 10.5, 29.0], "elements": "O O Si O Si O O O O O Si Si O O O O O O O Si O O Si O O O O O Si O O O O Si O Si O Si O O Si O O O Si O O O Si O Si Si Si Si Si O O O O O O O O O Si Si Si Si O Si O Si O O O Hf O O O O O O O Hf Hf O O O O O Hf Hf O O O O O O Hf Hf O O Hf O Hf O O Hf Hf O Hf Hf O O Hf O Hf O O Hf O O O O O O Hf O Hf O O Hf O O O Hf O Hf Hf O O Hf Hf O Sc O Sc O Sc O Sc O O Y Sc O O Sc O O O O Y O", "tags": "11101100100001111100010011001010101110101001101101000000001100000111111121221212111222211121221111211111122112211222122221212222112211121122211211111111111111111111", "positions_angstrom": [[3.466, 6.191, 11.922], [10.342, 3.971, 9.59], [2.096, 0.609, 9.602], [2.556, 7.418, 8.822], [3.066, 6.461, 16.02], [2.551, 0.859, 12.406], [2.048, 0.667, 7.994], [3.734, 3.728, 6.061], [1.626, 9.582, 9.94], [0.396, 8.59, 7.777], [4.088, 7.032, 8.471], [5.14, 9.681, 6.942], [4.251, 5.845, 7.384], [5.054, 10.494, 12.151], [9.789, 8.126, 12.574], [3.902, 6.31, 17.414], [0.129, 7.413, 10.08], [2.532, 3.907, 12.329], [7.866, 5.01, 7.672], [4.957, 4.532, 6.745], [5.914, 10.472, 8.144], [8.328, 10.412, 9.272], [1.022, 4.642, 8.635], [4.654, 8.32, 7.681], [6.601, 1.418, 10.517], [6.334, 8.915, 10.264], [7.579, 8.41, 7.973], [7.849, 2.363, 8.411], [-0.053, 2.736, 10.684], [9.134, 9.117, 5.9], [0.071, 3.116, 12.241], [1.551, 3.405, 7.723], [7.239, 4.296, 10.014], [1.189, 8.236, 9.125], [8.37, 0.633, 16.271], [10.087, 6.921, 11.556], [5.43, 7.95, 12.362], [7.139, 3.821, 8.491], [0.815, 5.956, 12.073], [9.204, 5.132, 5.529], [2.152, 5.217, 11.502], [6.347, 9.361, 5.867], [3.873, 10.435, 6.269], [2.082, 5.06, 9.846], [6.127, 9.342, 11.79], [7.524, 7.031, 5.786], [6.005, 5.524, 11.843], [1.069, 1.717, 10.16], [2.306, 0.413, 6.411], [3.602, 0.986, 10.119], [7.704, 5.474, 6.123], [7.001, 9.549, 8.967], [0.225, 5.644, 5.916], [2.143, 3.384, 6.181], [7.676, 8.526, 6.347], [5.615, 3.677, 7.962], [6.231, 4.824, 5.717], [2.024, 1.841, 5.678], [4.905, 6.765, 9.833], [9.05, 1.925, 10.732], [0.423, 7.21, 5.46], [0.58, 5.734, 7.51], [1.295, 9.807, 5.745], [1.266, 4.502, 5.352], [0.193, 8.676, 6.185], [4.934, 6.646, 11.434], [7.466, 4.896, 11.469], [7.962, 1.416, 9.687], [8.727, 5.932, 11.506], [7.771, 1.613, 15.144], [4.884, 2.429, 12.244], [3.937, 1.165, 11.719], [9.17, 7.389, 21.529], [7.423, 0.951, 19.675], [7.42, 10.142, 23.302], [5.673, 8.853, 22.923], [8.907, 7.333, 17.498], [2.174, 4.869, 21.339], [6.911, 5.352, 17.689], [3.924, 2.459, 23.361], [1.546, 6.53, 16.739], [8.682, 3.309, 18.864], [10.027, 4.971, 17.113], [9.176, 3.61, 22.927], [0.422, 1.025, 21.828], [5.678, 4.861, 21.342], [0.426, 2.459, 23.356], [1.352, 8.155, 18.998], [8.767, 5.597, 14.788], [8.047, 3.176, 15.479], [9.171, 8.854, 22.921], [5.737, 10.476, 19.079], [3.917, 10.143, 23.297], [7.421, 7.701, 23.349], [3.966, 6.356, 19.745], [9.511, 10.021, 18.076], [3.011, 2.549, 17.096], [7.53, 6.584, 19.723], [7.422, 6.27, 21.822], [2.084, 2.147, 18.762], [3.715, 0.972, 19.619], [7.459, 10.017, 12.384], [0.326, 10.628, 16.467], [0.079, 6.176, 19.64], [9.231, 1.482, 18.918], [3.919, 7.703, 23.348], [3.922, 4.898, 23.294], [2.162, 6.148, 18.869], [8.866, 5.216, 18.767], [0.418, 10.144, 23.293], [3.92, 6.272, 21.822], [7.912, 9.002, 16.714], [8.566, 1.442, 13.714], [7.426, 2.457, 23.364], [3.923, 1.025, 21.835], [0.424, 4.9, 23.29], [7.0, 4.942, 15.778], [5.676, 10.112, 21.344], [2.173, 7.392, 21.525], [5.676, 3.607, 22.929], [2.175, 2.139, 21.54], [7.008, 8.934, 18.676], [5.672, 7.386, 21.532], [3.607, 7.677, 15.132], [2.17, 10.115, 21.339], [9.174, 4.864, 21.339], [2.175, 3.611, 22.925], [5.675, 2.136, 21.547], [2.614, 9.577, 19.272], [7.402, 8.917, 14.756], [9.173, 2.14, 21.543], [7.424, 1.022, 21.836], [1.818, 4.151, 18.63], [9.85, 8.852, 15.642], [6.192, 7.717, 16.668], [2.171, 8.855, 22.918], [5.503, 0.66, 17.27], [5.722, 7.024, 18.565], [0.421, 6.274, 21.817], [7.427, 4.898, 23.297], [9.166, 10.115, 21.342], [4.566, 1.956, 15.991], [6.804, 1.62, 12.475], [0.422, 7.704, 23.344], [5.572, 7.802, 14.768], [5.794, 5.888, 14.493], [1.539, 2.099, 13.533], [6.237, 1.368, 14.604], [9.362, 3.789, 13.874], [2.015, 10.527, 17.628], [10.044, 6.666, 16.008], [0.307, 2.007, 17.402], [5.424, 3.659, 15.714], [9.424, 8.279, 19.448], [1.295, 3.978, 16.494], [0.494, 0.524, 14.568], [4.409, 8.848, 18.937], [9.155, 9.581, 13.759], [0.537, 1.145, 19.772], [7.596, 3.663, 12.54], [2.851, 5.042, 15.25], [0.516, 3.431, 14.809], [4.247, 4.232, 13.725], [3.34, 2.3, 14.498]]}, "run_times": ["melt and quench of 2 cells with the learned potential PET-MAD, 64 runs (164 atoms): 3,015 to 5,520 s each on 4 vCPUs (AMD EPYC, Intel Xeon).", "r²SCAN relaxation, 128 runs (164 atoms): 101 to 997 s each on 16 vCPUs (AMD EPYC, Intel Xeon).", "HSE06 single point, 4 runs (164 atoms): 421 to 898 s each on 16 vCPUs (AMD EPYC, Intel Xeon)."]}